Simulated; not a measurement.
{"material": "amorphous Si₆₃Sr₂₀Mg₁₇ oxide", "family": "silicate glasses and oxynitrides", "design": {"base": "Si", "second": "Sr", "second_percent": 20, "third": "Mg", "third_percent": 17, "fourth": null, "fourth_percent": 0, "nitrogen": 0}, "nominal_atomic_percent": {"Mg": 6.46, "O": 61.98, "Si": 23.95, "Sr": 7.6}, "method": "The learned potential PET-MAD-S 1.6 cooled 6 melts of about 100 atoms (starting temperature 3700 to 4200 K) at 82 to 92 K/ps, with its pressure corrected to DFT's, to 45% of their starting temperature, and then to 300 K in a few ps. r²SCAN+rVV10 then relaxed each glass's atoms and volume at 0 K. Springs kept the hot anions from pairing. So fast a quench leaves more disorder than a real glass has, and the composition may really crystallise or unmix. VASP then calculated the cells in r²SCAN+rVV10 at one k-point, without spin. A cell counts as relaxed if no force is over 0.15 eV/Å. A learned potential proposes how the ions follow a strain or a field, and directions in which it slides are pinned. That can leave one cell's modulus a fifth too high. The moduli are Voigt's averages, an upper bound. Neighbours are counted within 1.32 times the cation's usual distance to its three nearest anions, and their means are over the cations. The mean bond length averages each kind of bond's median. The formation energy is from the elements' crystals and molecules, whose runs had their own cutoff and k-meshes, with no correction. The electrons' responses are plain r²SCAN's. The spectrum is of independent electrons on a finer mesh, with the empty bands raised by HSE06's shift. Tauc's line is fitted where α is 30,000 to 200,000 per cm, and no gap is given where it ends well below the cells' lowest transitions. The index is at 633 nm, from ε∞ in a finite field, with that spectrum's dispersion.", "check_against_measurements": {"summary": "Against measurements on dense films and bulk glasses of oxides and oxynitrides, this method's mean error, and its root-mean-square error in a change, were: density 1% low and 5% (45 cases); Young's modulus 18% low and 21% (29 cases); index 1% high and 3% (34 cases); dielectric constant κ 3% low and 37% (76 cases); Tauc gap 13% low and 23% (31 cases, and 1 with no value). Over amorphous materials of all sorts, they were 1% high and 2% for 50 bond lengths, and 1% high and 13% for 53 coordination numbers. No formation energy or thermal conductivity was compared.", "properties": {"density": {"bar": "met", "least_change_taken_as_resolved": "12%"}, "Young's modulus": {"bar": "missed, with an error in a change of 21% (23% among films), against a bar of 11% and 64% for predicting no change", "least_change_taken_as_resolved": "26%"}, "refractive index": {"bar": "missed, with an error in a change of 4.1% among films, against a bar of 3.5% and 19% for predicting no change", "least_change_taken_as_resolved": "7%"}, "dielectric constant κ": {"bar": "missed, with an error in a change of 37% (45% among films), against a bar of 15% and 90% for predicting no change", "least_change_taken_as_resolved": "57%"}, "Tauc gap": {"bar": "missed, with an error in a change of 23%, against a bar of 9% and 39% for predicting no change", "least_change_taken_as_resolved": "26%"}, "mean bond length": {"bar": "missed, with an error in a change of 2.7% among films, against a bar of 2% and 22% for predicting no change", "least_change_taken_as_resolved": "4%"}, "mean coordination number": {"bar": "missed, with an error in a change of 13% (15% among films), against a bar of 10% and 69% for predicting no change", "least_change_taken_as_resolved": "17%"}}}, "density_g_per_cm3": {"mean": 2.955, "standard_error": 0.031, "cells": 6}, "youngs_modulus_gpa": {"mean": 68.295, "standard_error": 2.658, "cells": 6}, "refractive_index": {"mean": 1.576, "standard_error": 0.01, "cells": 4}, "static_dielectric_constant": {"mean": 6.718, "standard_error": 0.162, "cells": 4}, "tauc_gap_ev": {"mean": 5.953, "standard_error": 0.192, "cells": 4}, "mean_coordination": {"mean": 4.638, "standard_error": 0.036, "cells": 6}, "mean_bond_length_angstrom": {"mean": 1.976, "standard_error": 0.01, "cells": 6}, "formation_energy_ev_per_atom": {"mean": -3.059, "standard_error": 0.007, "cells": 6}, "reuss_lower_bound_on_youngs_modulus_gpa": 61.165, "neighbours": {"Mg": {"O": {"number": 4.564, "median_distance_angstrom": 1.999}}, "O": {"Mg": {"number": 0.477, "median_distance_angstrom": 1.999}, "Si": {"number": 1.547, "median_distance_angstrom": 1.629}, "Sr": {"number": 0.823, "median_distance_angstrom": 2.614}}, "Si": {"O": {"number": 4.007, "median_distance_angstrom": 1.629}}, "Sr": {"O": {"number": 6.674, "median_distance_angstrom": 2.614}}}, "spectrum": {"note": "Near and below the gap it includes the defect states that so fast a quench leaves.", "photon_energy_ev": [5.0, 5.5, 6.0, 6.5, 7.0, 7.5, 8.0, 8.5, 9.0], "epsilon_2": [0.003, 0.015, 0.04, 0.086, 0.185, 0.328, 0.509, 0.764, 1.057]}, "notes_on_the_results": {"remarks": ["HSE06's highest filled and lowest empty levels at Γ, which may be a defect's, lie 5.34, 5.41, 4.35, 5.29 eV apart in the cells. It puts the six levels on each side of the gap 1.10 eV further apart, on average, than r²SCAN does.", "Tauc's line is fitted to the cells' mean r²SCAN spectrum of independent electrons, raised by that much, where α is 30,000 to 200,000 cm⁻¹. α first reaches 10,000 cm⁻¹ at 6.20 eV and 100,000 cm⁻¹ at 7.90 eV.", "The cells' own indices are 1.568, 1.589, 1.593, 1.551, and those cells' mean density is 2.956 g/cm³."]}, "run_times": ["melt and quench on the learned potential PET-MAD-S 1.6 (with VASP's single points, to correct its pressure), 6 runs (100 to 102 atoms): 6,929 to 8,523 s each on 4 vCPUs (AMD EPYC).", "r²SCAN+rVV10 relaxation in VASP, 6 runs (100 to 102 atoms): 207 to 517 s each on 16 vCPUs (Intel Xeon).", "r²SCAN response to a field in VASP, 4 runs (100 atoms): 1,174 to 1,664 s each on 16 vCPUs (AMD EPYC).", "r²SCAN+rVV10 force constants in VASP, 4 runs (100 atoms): 427 to 772 s each on 16 vCPUs (AMD EPYC, Intel Xeon).", "r²SCAN+rVV10 elastic constants in VASP, 6 runs (100 to 102 atoms): 700 to 1,187 s each on 16 vCPUs (AMD EPYC, Intel Xeon).", "HSE06 levels in VASP, 4 runs (100 atoms): 140 to 193 s each on 16 vCPUs (AMD EPYC, Intel Xeon).", "r²SCAN optical spectrum in VASP, 4 runs (100 atoms): 312 to 551 s each on 16 vCPUs (AMD EPYC, Intel Xeon).", "r²SCAN response to a field in VASP (again, by damped steps, as the Born charges had missed their sum rule) (100 atoms): 1,530 s on 16 vCPUs (AMD EPYC)."]}